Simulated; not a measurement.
{"reaction": "Zr(OMe)4(OMe2) → Zr(OMe)4 + Me2O", "what": "Loss of OMe2 from (dimethyl ether)tetramethoxozirconium as a neutral molecule, in the gas", "ligands": {"OMe": "methoxo", "OMe2": "dimethyl ether"}, "about": "Each species is calculated as one uncharged molecule in vacuum, in its lowest form found, whatever its form in a real solid, liquid or vapour. Molecules are chosen to fill series, and some have never been made.", "series": ["Loss of OMe2 from M(OMe)4(OMe2) as a neutral molecule, in the gas", "Loss of L from Zr(OMe)4L as a neutral molecule, in the gas", "Loss of OMe2 from Zr(OMe2)Z4 as a neutral molecule, in the gas"], "method": {"program": "The DFT code, in Gaussian basis sets, with all electrons and scalar relativity (X2C).", "structures": "Shapes, conformers and spins were searched with the learned potential OrbMol-v2. The lowest few of each spin were then relaxed in PBE0-D3(BJ), which also gave the harmonic vibrations. That used x2c-TZVPPall on C and H, and the energies' basis on other atoms.", "energies": "Single points on those structures, each with a search for lower electronic states, in x2c-TZVPPall (quadruple zeta from K on) with added diffuse functions, and with no counterpoise correction. Open shells are unrestricted, and so is a singlet where that lowers it. Each species has the spin that is lowest in ωB97M-V, which is the main method. ωB97M(2) is a double hybrid.", "CCSD(T)": "On restricted Hartree–Fock orbitals, in x2c-TZVPPall, plus MP2's change on going to x2c-QZVPPall with added diffuse functions. Hf to Hg instead have cc-pwCVTZ-PP and cc-pwCVQZ-PP, with core potentials. The valence is correlated, with any shells just under it, and the rest is frozen. It isn't extrapolated to a complete basis.", "thermal_terms": "An ideal gas at 1 bar, of rigid rotors with PBE0-D3(BJ)'s unscaled harmonic vibrations. The entropy of modes under about 100 cm⁻¹ is damped by Grimme's formula. Only one conformer counts, so entropies and free energies of floppy molecules are rough. All the methods share these terms, and the spin–orbit shift.", "charges_and_bond_orders": "Intrinsic charges and spin populations come from the DFT code's own form of intrinsic atomic orbitals, and bond orders are Wiberg–Mayer indices in similar orbitals.", "spin_orbit_coupling": "Its shift is that of self-consistent two-component PBE0, in a triple-zeta basis with spin–orbit core potentials on heavy atoms. A light degenerate radical has its first-order lowering instead, and a free F, Cl or Br atom has its hydride's shift plus that lowering (an atom's from the DFT code's built-in PBE atom)."}, "check_against_measurements": "This reaction counts as unchecked, as the check had too few cases like it. On 25 measured binding enthalpies of neutral ligands (mostly CO on transition metals, and amines and ethers on group 13), ωB97M-V is off by a mean of 13 kJ/mol (12%), and misses the marks that were set beforehand.", "check_of_the_search": "Of 139 random reactions that were searched again, with 2.5 times the effort and other random starts, 0 of 263 species and 2 of 32 saddles came out over 4 kJ/mol lower. The largest fall in a barrier was 41 kJ/mol (13%). The reaction enthalpies moved by a mean of 0.1 kJ/mol (0.04%). That leaves out 1 whose repeat hadn't ended.", "products_less_reactants": {"enthalpy_at_298_K_kJ_per_mol": {"ωB97M-V": 45.7, "PBE0-D3(BJ)": 36.9, "r²SCAN-D4": 44.0, "ωB97M(2)": 45.0, "CCSD(T)": 48.2}, "agreement": "The 5 values agree on its sign. They span 11 kJ/mol, or 25% of ωB97M-V's.", "its_parts_kJ_per_mol": {"ωB97M-V electronic energy": 51.2, "spin–orbit shift": 0.0, "PBE0-D3(BJ) zero-point energy": -5.1, "heating to 298 K": -0.4}, "PBE0-D3(BJ)_entropy_at_298_K_J_per_mol_K": 140, "ωB97M-V_Gibbs_energy_at_1_bar_kJ_per_mol": {"298 K": 4, "500 K": -25, "700 K": -53}, "D3(BJ)_dispersion's_part_of_PBE0's_value_kJ_per_mol": 20.1}, "the_broken_bond_in_PBE0-D3(BJ)": {"ligand": "OMe2", "distances_Å": {"Zr–O": 2.45}, "bond_order": 0.19, "relaxed_force_constant_N_per_m": 43, "ligand's_intrinsic_charge_e": 0.1, "ligand's_Bader_charge_e": 0.03, "electronic_energy_to_part_the_unrelaxed_fragments_kJ_per_mol": 74, "their_relaxation_afterwards_kJ_per_mol": {"the rest": -29, "the ligand": -2}}, "ceilings_on_the_rate": {"method": "A rough ceiling, as no path was searched: the equilibrium constant, times the rate at which the two products would rejoin if every collision of hard spheres 5 Å across did so, and at most kT/h. A barrier to rejoining, a change of spin or the need to line up makes the real rate lower, perhaps by powers of ten. It's the forward rate alone, in the high-pressure limit, so a small molecule at a reactor's pressure can be far slower, and a surface far faster. The rates aren't checked against measurements, and an error of 10 kJ/mol changes one 8-fold at 300 °C. The methods share their entropies, whose error can be tenfold too, and isn't in the spread.", "200 °C": {"log10_of_the_rate_per_s": {"ωB97M-V": 12.1, "PBE0-D3(BJ)": 13.0, "r²SCAN-D4": 12.3, "ωB97M(2)": 12.2, "CCSD(T)": 11.9}, "spread_across_methods_in_powers_of_ten": 1.1, "at the cap that kT/h sets": ["PBE0-D3(BJ)"], "in_ωB97M-V": {"set_by": "the products' parting", "ΔH_kJ_per_mol": 43, "log10_of_the_prefactor_of_exp(−ΔH/RT)_per_s": 16.9}}, "300 °C": {"log10_of_the_rate_per_s": {"ωB97M-V": 13.0, "PBE0-D3(BJ)": 13.1, "r²SCAN-D4": 13.1, "ωB97M(2)": 13.1, "CCSD(T)": 12.8}, "spread_across_methods_in_powers_of_ten": 0.3, "at the cap that kT/h sets": ["PBE0-D3(BJ)", "r²SCAN-D4"], "in_ωB97M-V": {"set_by": "the products' parting", "ΔH_kJ_per_mol": 41, "log10_of_the_prefactor_of_exp(−ΔH/RT)_per_s": 16.8}}, "400 °C": "In every method it's at the cap that kT/h sets, 10^13.1 per s, so the energies don't limit it."}, "species": [{"species": "Zr(OMe)4(OMe2)", "name": "(dimethyl ether)tetramethoxozirconium", "formula": "C6H18O5Zr", "spin": "singlet", "starts_relaxed": {"by the learned potential": 56, "by DFT, until clearly higher": 3}, "in_PBE0-D3(BJ)": {"bonds_to_the_centre": [{"ligand": "OMe", "count": 2, "distances_Å": {"Zr–O": 1.955}, "bond_order": 0.87, "relaxed_force_constant_N_per_m": 246, "ligand's_intrinsic_charge_e": -0.44}, {"ligand": "OMe", "count": 1, "distances_Å": {"Zr–O": 1.972}, "bond_order": 0.84, "relaxed_force_constant_N_per_m": 251, "ligand's_intrinsic_charge_e": -0.46}, {"ligand": "OMe", "count": 1, "distances_Å": {"Zr–O": 1.924}, "bond_order": 0.99, "relaxed_force_constant_N_per_m": 365, "ligand's_intrinsic_charge_e": -0.37}, {"ligand": "OMe2", "count": 1, "distances_Å": {"Zr–O": 2.45}, "bond_order": 0.19, "relaxed_force_constant_N_per_m": 43, "ligand's_intrinsic_charge_e": 0.1}], "angles_degrees": {"O–Zr–O": [78, 80, 81, 98, 100, 102, 116, 119, 176]}, "centre's_charge_e": {"intrinsic": 1.61, "Bader": 2.66}, "dipole_moment_D": 1.69, "highest_filled_level_eV": -7.17, "orbital_gap_eV": 6.92, "zero_point_energy_kJ_per_mol": 648.0, "entropy_at_298_K_J_per_mol_K": 649, "strongest_harmonic_infrared_bands_[cm⁻¹,km/mol]": [[515, 335], [1166, 307], [1194, 658], [1211, 627], [2985, 411]], "atoms_Å": "Zr 0.000 0.000 0.000; C -1.818 -2.274 -1.436; O -0.800 -1.387 -1.121; H -2.263 -2.030 -2.408; H -2.619 -2.250 -0.687; H -1.438 -3.300 -1.491; C -0.925 3.012 -0.399; O -0.205 1.852 -0.648; H -0.253 3.844 -0.153; H -1.624 2.888 0.439; H -1.509 3.306 -1.280; C -2.072 0.105 2.567; O -1.282 0.063 1.434; H -2.551 1.085 2.674; H -2.862 -0.652 2.522; H -1.476 -0.079 3.469; C 2.829 -0.943 1.430; O 1.657 -0.397 0.940; H 2.623 -1.729 2.166; H 3.442 -0.178 1.922; H 3.428 -1.390 0.626; C 0.961 0.133 -3.180; O 1.552 0.066 -1.895; C 2.616 0.991 -1.764; H 0.185 -0.628 -3.213; H 1.716 -0.065 -3.947; H 0.520 1.121 -3.342; H 3.381 0.786 -2.518; H 3.033 0.866 -0.769; H 2.244 2.014 -1.879"}}, {"species": "Zr(OMe)4", "name": "tetramethoxozirconium", "formula": "C4H12O4Zr", "spin": "singlet", "starts_relaxed": {"by the learned potential": 32, "by DFT, until clearly higher": 1}, "in_PBE0-D3(BJ)": {"bonds_to_the_centre": [{"ligand": "OMe", "count": 4, "distances_Å": {"Zr–O": 1.925}, "bond_order": 0.95, "relaxed_force_constant_N_per_m": 377, "ligand's_intrinsic_charge_e": -0.4}], "angles_degrees": {"O–Zr–O": [109, 110]}, "centre's_charge_e": {"intrinsic": 1.61, "Bader": 2.65}, "dipole_moment_D": 0.03, "highest_filled_level_eV": -7.53, "orbital_gap_eV": 7.26, "zero_point_energy_kJ_per_mol": 433.3, "entropy_at_298_K_J_per_mol_K": 524, "strongest_harmonic_infrared_bands_[cm⁻¹,km/mol]": [[217, 103], [521, 440], [1214, 2109], [3001, 506], [3067, 322]], "atoms_Å": "Zr 0.000 0.000 0.000; C -1.742 -0.353 2.793; O -1.010 -0.211 1.626; H -2.672 -0.900 2.606; H -1.169 -0.903 3.548; H -2.002 0.626 3.211; C -1.536 -1.560 -2.483; O -0.898 -0.911 -1.440; H -0.898 -2.345 -2.902; H -2.468 -2.024 -2.142; H -1.782 -0.857 -3.287; C 3.031 -1.268 0.408; O 1.761 -0.743 0.234; H 3.212 -2.089 -0.294; H 3.156 -1.656 1.424; H 3.796 -0.502 0.240; C 0.242 3.221 -0.722; O 0.145 1.873 -0.421; H 1.284 3.504 -0.905; H -0.339 3.462 -1.619; H -0.137 3.833 0.103"}}, {"species": "Me2O", "name": "dimethyl ether", "formula": "C2H6O", "smiles": "COC", "spin": "singlet"}], "run_times": ["search over shapes, conformers and spins, with the learned potential OrbMol-v2, 3 runs (9 to 30 atoms): 13 to 535 s each on 4 vCPUs (AMD EPYC).", "PBE0-D3(BJ) relaxations and vibrations, in the DFT code (30 atoms): 675 s on 16 vCPUs (AMD EPYC).", "single points in four functionals, with PBE0's charges and bond orders, in the DFT code (30 atoms): 232 s on 16 vCPUs (AMD EPYC).", "PBE0-D3(BJ) relaxations and vibrations, in the DFT code (21 atoms): 233 s on 8 vCPUs (AMD EPYC).", "single points in four functionals, with PBE0's charges and bond orders, in the DFT code (21 atoms): 159 s on 8 vCPUs (AMD EPYC).", "PBE0-D3(BJ) relaxations and vibrations, in the DFT code (9 atoms): 11 s on 4 vCPUs (AMD EPYC).", "single points in four functionals, with PBE0's charges and bond orders, in the DFT code (9 atoms): 22 s on 4 vCPUs (AMD EPYC).", "PBE0 single points without and with spin–orbit coupling, in the DFT code, 2 runs (21 to 30 atoms): 18 to 52 s each on 8 vCPUs (AMD EPYC).", "CCSD(T) in a triple-zeta basis, and MP2 in a quadruple-zeta one, in the DFT code (30 atoms): 59 s on one H200.", "CCSD(T) in a triple-zeta basis, and MP2 in a quadruple-zeta one, in the DFT code (21 atoms): 537 s on 32 vCPUs (AMD EPYC).", "PBE0 single points without and with spin–orbit coupling, in the DFT code (9 atoms): 4 s on 4 vCPUs (AMD EPYC).", "CCSD(T) in a triple-zeta basis, and MP2 in a quadruple-zeta one, in the DFT code (9 atoms): 9 s on 8 vCPUs (AMD EPYC).", "PBE0-D3(BJ) single points of the two unrelaxed fragments, in the DFT code (21 atoms): 20 s on 8 vCPUs (AMD EPYC)."]}